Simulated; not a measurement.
{"material": "amorphous C₅₄Si₄₆ at 2.572 g/cm³", "nominal_atomic_percent": {"C": 54.0, "Si": 46.0}, "how_its_cells_were_made": "Learned potentials (NEPs) cooled 6 melts of about 100 atoms (starting temperature 3700 to 4100 K) at 8.1 to 34 K/ps, at the stated density. Of several coolings of each, the amorphous one of lowest energy was annealed by the learned potential PET-MAD. The amorphous ones were 6 from the NEP fitted to PBEsol. VASP, in r²SCAN+rVV10 without spin, then relaxed each glass's atoms at 0 K. Springs hindered gas molecules from forming while it was hot. The density is an input. So fast a quench leaves far more dangling bonds than a real film has, and the composition may really crystallise or unmix.", "cells": 6, "density": {"method": "It's an input.", "g_per_cm3": 2.57}, "pressure": {"method": "The static pressure at that density, in r²SCAN+rVV10 by our DFT code.", "known_error": "It was within 1.5 GPa of VASP's in 19 films. It depends on the quench, and isn't a prediction of a deposited film's stress.", "caution": "Some of these results are doubtful; see the notes after them.", "gpa": -12.4, "notes_on_the_results": {"caution": ["At this density the quenched network is strongly stretched, so the values below aren't those of a film that is free of stress."]}}, "thermal_conductivity": {"method": "Calculated by the harmonic theory of Allen and Feldman, in r²SCAN+rVV10 without spin, by our plane-wave PAW DFT code. That relaxed each cell's atoms again at its volume, to 0.003 eV/Å, and found its force constants by perturbation theory, at 500 eV and the k-point (¼, ¼, ¼). They were interpolated to 4×4×4 wavevectors. The long-ranged forces of the Born charges are left out in every cell, where the filled and empty levels at that k-point, which may be a defect's, lie within 0.5 eV, and the levels there are smeared by 0.05 eV. A mode's diffusivity sums its couplings to the others by the heat flux, and we gave that sum's delta function a Gaussian's standard deviation of 1.6 to 1.7 meV, which is four spacings of the lower half of the modes. The modes have Bose–Einstein statistics, and the structure is frozen at every temperature. Anharmonicity, the long free paths of sound waves, any electrons' heat and a film's interfaces are left out.", "known_error": "It failed its check, and can read far too low. For 17 films of silicon nitride, silicon and carbon at room temperature, it gave a median 0.7 of the measured value, and 0.4 to 1.0 for eight in ten. It told them apart no better than one constant does. Hydrogenated silicon came out at a third of the measured value, and a bulk diamond-like carbon at under a tenth. Three carbon films read 0.8 to 1.5 at room temperature, and 0.4 to 0.9 at 100 K.", "numerical_tests": "In tests on ten networks' cells, more k-points moved the value at 300 K by 1% or less, and the Born charges' forces by up to 3%. Twice the atoms raised silicon's by 11%. VASP's force constants, with our own sum, agreed within about 1% in one cell.", "cautions": ["Some of these results are doubtful; see the notes after them."], "at_300_k_w_per_m_k": 1.31, "its_standard_error_over_the_cells": 0.02, "by_cell_at_300_k_w_per_m_k": {"1": 1.28, "2": 1.36, "3": 1.31, "4": 1.23, "5": 1.32, "6": 1.35}, "thermal_diffusivity_at_300_k_mm2_per_s": 0.652, "by_temperature_w_per_m_k": {"100 K": 0.539, "150 K": 0.849, "200 K": 1.06, "250 K": 1.21, "300 K": 1.31, "400 K": 1.43, "500 K": 1.49, "600 K": 1.53}, "notes_on_the_results": {"cautions": ["In every cell, halving or doubling the Gaussian changes the value at 300 K by 10 to 17%.", "In every cell, halving or doubling the Gaussian changes the value at 100 K by 23 to 33%."]}}, "minimum_thermal_conductivity": {"method": "Cahill and Pohl's formula, for comparison, with the speeds of sound from Voigt's averages of VASP's r²SCAN+rVV10 elastic constants. For those a learned potential proposed how the ions follow a strain.", "known_error": "For 17 films, the value at 300 K was a median 0.75 of the measured one, and 0.55 to 1.5 for eight in ten. It told them apart no better than one constant does.", "longitudinal_and_transverse_speeds_km_per_s": [10.0, 6.48], "at_300_k_w_per_m_k": 1.6, "at_high_temperature_w_per_m_k": 2.4}, "thermodynamics": {"method": "Our harmonic sums over the same r²SCAN+rVV10 modes of our DFT code, at constant volume.", "known_error": "They weren't checked against measurements. They leave out anharmonicity, expansion, the glass transition and the configurational entropy.", "heat_capacity_j_per_g_k": {"100 K": 0.167, "150 K": 0.348, "200 K": 0.519, "250 K": 0.664, "300 K": 0.78, "400 K": 0.941, "500 K": 1.04, "600 K": 1.1}, "vibrational_entropy_at_300_k_j_per_k_and_mole_of_atoms": 10.8, "zero_point_energy_mev_per_atom": 99.1}, "vibrations": {"method": "Our sums over the same harmonic r²SCAN+rVV10 modes and Allen–Feldman diffusivities of our DFT code, with the cells pooled. A participation ratio is 1 where all atoms share a mode's energy equally.", "known_error": "They weren't checked against measurements. In four cells of various glasses, VASP's wavenumbers agreed within about 5 cm⁻¹ (root mean square). So small a cell describes the lowest band poorly, and overstates a localised mode's participation ratio.", "columns": ["per cent of the modes", "their mean diffusivity in mm²/s", "per cent of the conductivity at 300 K", "their mean participation ratio at Γ"], "by_wavenumber_per_cm": {"0 to 100": [0.5, 6.24, 7.1, null], "100 to 200": [5.2, 1.904, 23.8, 0.4], "200 to 300": [13.8, 0.853, 26.3, 0.42], "300 to 400": [16.5, 0.687, 22.9, 0.41], "400 to 500": [12.6, 0.514, 11.4, 0.43], "500 to 600": [13.0, 0.249, 4.8, 0.35], "600 to 700": [12.6, 0.133, 2.0, 0.22], "700 to 800": [11.8, 0.113, 1.3, 0.19], "800 to 900": [7.6, 0.071, 0.4, 0.11], "900 to 1000": [3.7, 0.032, 0.1, 0.06], "1000 to 1100": [1.3, 0.013, 0.0, 0.03], "1100 to 1200": [0.2, 0.0, 0.0, 0.02], "1200 to 1300": [0.2, 0.0, 0.0, 0.02], "1300 to 1400": [0.5, 0.001, 0.0, 0.02], "1400 to 1500": [0.5, 0.001, 0.0, 0.02], "1700 to 1800": [0.1, 0.0, 0.0, 0.02], "1800 to 1900": [0.1, 0.0, 0.0, 0.02]}}, "run_times": ["r²SCAN+rVV10 relaxation, perturbation theory and Allen–Feldman sums in our DFT code, 6 runs (100 atoms): 407 to 458 s each on 16 vCPUs (AMD EPYC)."]}